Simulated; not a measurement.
{"formula": "TiMnSi2", "space_group": "Pbam", "property": "altermagnetism and spin splitting", "method": {"name": "r²SCAN", "program": "dft", "known_error": "Its classing of a given order agreed with a second analysis for all 137 antiferromagnets in our tests, so it is as sure as the calculated order and structure."}, "notes": ["The remaining notes are on the crystal's structure and ground state.", "r²SCAN can give a metal moments that are too large, or that the real one lacks, and can choose the wrong order."], "structure": {"cell": {"a": 8.632, "b": 9.464, "c": 7.739}, "sites": [["Ti", "4g", 0.1683, 0.1802, 0], ["Ti", "8i", 0.1712, 0.4538, 0.2407], ["Mn", "4e", 0, 0, 0.2433], ["Mn", "8i", 0.0847, 0.7481, 0.2469], ["Si", "4g", 0.0385, 0.6198, 0], ["Si", "4g", 0.1292, 0.8972, 0], ["Si", "4h", 0.0411, 0.6232, 0.5], ["Si", "4h", 0.1223, 0.902, 0.5], ["Si", "8i", 0.1677, 0.1824, 0.3475]], "relaxed_in": "r²SCAN", "starting_structure": "a calculated one from the Materials Project"}, "values": {"is_altermagnet": false, "largest_spin_moment_within_a_sphere_μB": 1.83, "best_other_order_less_best_altermagnet_meV_per_magnetic_atom": -19}, "ground_state": {"method": "r²SCAN", "program": "dft", "energy_above_hull_meV_per_atom": 0, "magnetic_order": "antiferromagnetic"}, "notes_on_the_results": {"notes": ["In the calculated order, spins are parallel out to 2.49 Å, and opposed in all of the Mn1–Mn1 pairs at 3.77 Å and in all of the Mn2–Mn2 pairs at 3.82 Å. An element's sites are numbered as they come in the structure. The real crystal's pattern can be another.", "It isn't an altermagnet, since an inversion takes one spin's atoms to the other's, which makes the two spins' bands the same at every k-point. Of the orders that were searched, the best altermagnet lies 19 meV per Mn higher. That compares the best order of each sort on the structure and k-points of the search's rougher runs, and so leaves out what each gains by relaxing."]}}